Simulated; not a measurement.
{"formula": "BiCrAsO6", "space_group": "C2", "property": "Bader charges", "method": {"name": "r²SCAN+U (U = 1 eV on Cr), with Bader's analysis of the density", "program": "our DFT code", "known_error": "In our tests on over 100 crystals, our DFT code's and VASP's mean charges of an element differed by 0.01 e in the median, and by about 0.3 e at most, in perchlorates, where our DFT code's match a calculation with all the electrons."}, "notes": ["Sites are numbered by element in the order of the structure's list, and are given only where an element's atoms differ by 0.05 e or more.", "A Bader charge is not an oxidation state: in a salt it's usually smaller, and in an alloy it also counts how the atoms share the space.", "Our own script averages the atoms' charges, and gives any maximum of the density on a bond between two like atoms of a non-metal or metalloid to those atoms.", "The values leave out spin–orbit coupling.", "The remaining notes are on the crystal's structure and ground state.", "r²SCAN+U can choose the wrong magnetic order, or give one to a crystal that really has none."], "values": {"mean_charges_e": {"Bi": 2.13, "Cr": 2.08, "As": 2.87, "O": -1.18}, "charges_of_unlike_sites_e": {"O1": -1.2, "O2": -1.2, "O3": -1.14}, "mean_basin_volumes_Å3": {"Bi": 17.6, "Cr": 6.8, "As": 5.9, "O": 12.7}}, "structure": {"cell": {"a": 5.029, "b": 8.532, "c": 4.974, "beta": 91.23}, "sites": [["Bi", "2a", 0, 0, 0], ["Cr", "2b", 0, 0.6654, 0.5], ["As", "2b", 0, 0.3236, 0.5], ["O", "4c", 0.1253, 0.4847, 0.705], ["O", "4c", 0.1793, 0.1814, 0.7114], ["O", "4c", 0.2002, 0.7993, 0.7089]], "relaxed_in": "r²SCAN+U (U = 1 eV on Cr)", "starting_structure": "a calculated one from the Alexandria database"}, "ground_state": {"method": "r²SCAN+U", "program": "our DFT code", "energy_above_hull_meV_per_atom": 42, "magnetic_order": "antiferromagnetic"}, "notes_on_the_results": {"notes": ["The remaining notes are on the crystal's structure and ground state.", "In our tests on oxides of tetravalent or pentavalent Cr, so narrow a gap in r²SCAN with a U was typically a quarter of HSE06's. So it may be several times too narrow, though the only one that we could set against measurement was too wide."]}, "run_times": {"this_property": ["Our DFT code, r²SCAN+U single point with Bader charges (18 atoms, 224 k-points, spin-polarised): 56 s on 16 vCPUs (AMD EPYC)."]}}